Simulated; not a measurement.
{"formula": "Hg2GaBr", "space_group": "P2_1/m", "property": "relaxed structure and formation energy", "method": {"name": "r²SCAN+rVV10", "program": "our DFT code"}, "notes": ["DFT took every step of the relaxation. No distortion of lower symmetry was looked for, except any that an order of spins or orbitals brings, so the crystal may be unstable against one.", "The values with spin–orbit coupling rest on a further run, with no atom moved. All the others leave it out. In our tests on six compounds, our DFT code and VASP differed by 0.01 eV per atom on average in the coupling's effect on the formation energy.", "The hull is built from a list of measured and predicted phases of these elements, in the same method. Most of those were relaxed by a learned potential and then loosely by DFT, which in a few left the potential's cell as it was.", "The states at the Fermi level are averaged over about 0.1 eV.", "A label such as Hg1 counts that element's sites, in the structure's order.", "The formation energy is relative to solid Hg, α-Ga and solid Br₂.", "Our list of phases has no other structure of this formula, so none was compared."], "caution": "Some of these results are doubtful; see the notes after them.", "structure": {"cell": {"a": 4.489, "b": 4.189, "c": 11.394, "beta": 100.89}, "sites": [["Hg", "2e", 0.0682, 0.25, 0.12], ["Hg", "2e", 0.4289, 0.25, 0.8765], ["Ga", "2e", 0.6602, 0.25, 0.3512], ["Br", "2e", 0.798, 0.25, 0.602]], "relaxed_in": "r²SCAN+rVV10", "before_relaxation": {"source": "a calculated one from the Alexandria database", "space_group": "P2_1/m", "cell": {"a": 4.554, "b": 4.152, "c": 13.184, "beta": 91.71}, "sites": [["Hg", "2e", 0.2179, 0.25, 0.0814], ["Hg", "2e", 0.278, 0.25, 0.8204], ["Ga", "2e", 0.7394, 0.25, 0.3741], ["Br", "2e", 0.7582, 0.25, 0.5926]]}}, "values": {"formation_energy_eV_per_atom": -0.232, "energy_above_hull_meV_per_atom": 82, "cohesive_energy_eV_per_atom": 1.73, "band_gap_eV": 0.0, "states_at_fermi_level_per_eV_per_atom": 0.13, "unenhanced_sommerfeld_coefficient_mJ_per_K2_per_mol_of_atoms": 0.3, "density_g_per_cm3": 8.69, "volume_Å3_per_atom": 26.3, "magnetic_order": "none", "formation_energy_with_spin_orbit_eV_per_atom": -0.216, "band_gap_with_spin_orbit_eV": 0.0, "states_at_fermi_level_with_spin_orbit_per_eV_per_atom": 0.13, "dimensions_of_bonding": 3, "is_polar": false, "nearest_neighbours_Å": {"Ga–Br": 2.81, "Hg–Hg": 3.07}, "neighbours": {"Hg1": "7 Hg (4 at 3.07, 2 at 3.41 and 1 at 3.47 Å) and 2 Ga at 3.37 and 3.48 Å", "Hg2": "7 Hg (4 at 3.07 and 3 at 3.47 Å) and 2 Ga at 3.30 Å", "Ga": "5 Br (1 at 2.81, 2 at 3.05 and 2 at 3.18 Å) and 3 Hg (2 at 3.30 and 1 at 3.37 Å)", "Br": "5 Ga (1 at 2.81, 2 at 3.05 and 2 at 3.18 Å) [BrGa₅ square pyramid]"}, "lowest_mixture_of_other_formulas": [{"formula": "Hg", "share_of_atoms": 0.5}, {"formula": "GaBr2", "space_group": "C2/m", "share_of_atoms": 0.375, "formation_energy_eV_per_atom": -0.838, "structure_is_from": "Alexandria"}, {"formula": "Ga", "share_of_atoms": 0.125}], "energy_above_that_mixture_meV_per_atom": 82}, "notes_on_the_results": {"notes": ["The crystal's relaxation moved far from the starting structure.", "Through its 5 Br, Ga shares edges with 8 Ga, and corners with 4 Ga (Ga–Br–Ga 161°). That count leaves out Hg.", "No lower state came from starting with parallel spins.", "Its electrons could fill whole bands, but these overlap the next by at least 1.53 eV."], "on_the_method": {"known_error": "On compounds with a large volume per atom in our tests, it missed measured formation enthalpies by 0.06 eV per atom and volumes by 1.7% on average. Its competing phases and elements may have used any of our builds. Put on one zero, their energies agreed within 0.13 meV per atom in nine of ten, but about one magnetic run in fifty ended in another state."}}, "run_times": {"relaxation_and_ground_state": ["The learned potential PET-MAD, first guess at the structure, which DFT may not use (8 atoms): 15 s on 4 vCPUs (AMD EPYC).", "Our DFT code, r²SCAN+rVV10 single point, 4 runs (8 atoms): from 15 s (144 k-points, light settings) to 21 s (50 k-points, spin-polarised) on 4 vCPUs (Intel Xeon), summing to 71 s.", "Our DFT code, r²SCAN+rVV10 single point, 4 runs (8 atoms, 144 k-points, spin-polarised, light settings): 9 to 13 s each on 16 vCPUs (Intel Xeon), summing to 40 s.", "Our DFT code, r²SCAN+rVV10 relaxation, 7 runs (8 atoms): from 16 s (72 k-points, 6 steps) to 54 s (440 k-points, 7 steps) on 16 vCPUs (Intel Xeon), summing to 4.1 min.", "Our DFT code, r²SCAN+rVV10 relaxation (8 atoms, 40 k-points, 8 steps): 30 s on 4 vCPUs (Intel Xeon).", "Our DFT code, r²SCAN+rVV10 single point with band energies (8 atoms, 240 k-points, bands at 323 k-points): 16 s on 16 vCPUs (Intel Xeon).", "Our DFT code, r²SCAN+rVV10 single point with density of states (8 atoms, 96 k-points, 768-point k-mesh for the density of states): 17 s on 16 vCPUs (Intel Xeon).", "Our DFT code, r²SCAN+rVV10+SOC single point with density of states (8 atoms, 96 k-points, 768-point k-mesh for the density of states): 38 s on 16 vCPUs (Intel Xeon).", "Together these used 1.7 vCPU-hours."]}}